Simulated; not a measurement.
{"formula": "ZrTa2C3", "space_group": "Immm", "property": "plasma frequency and Fermi velocity", "method": {"name": "r²SCAN", "program": "The DFT code and BoltzTraP2 26.3.1", "known_error": "In our tests on 28 metals, its plasma frequencies missed the measured ones by 13% in the median and were mostly too high, most of all in the magnets Fe and FeSn, at 1.7 and 2.6 times the measured."}, "notes": ["BoltzTraP2 interpolated the bands from 454 irreducible k-points. The sums over the Fermi surface are at 300 K, without spin–orbit coupling. The plasma frequency is Drude's, unscreened. All electrons are taken to have one mean free path λ, which isn't calculated. Correlations that make electrons heavier are left out."], "structure": {"cell": {"a": 3.204, "b": 4.54, "c": 9.624}, "sites": [["Zr", "2a", 0, 0, 0], ["Ta", "4i", 0, 0, 0.3347], ["C", "2d", 0.5, 0, 0.5], ["C", "4j", 0.5, 0, 0.1728]], "relaxed_in": "r²SCAN", "starting_structure": "a calculated one from the Alexandria database"}, "values": {"plasma_frequency_eV": 6.81, "rms_fermi_velocity_1e5_m_per_s": 8.68, "resistivity_times_mean_free_path_1e-16_ohm_m2": 9.5, "lowest_plasma_frequency_eV": 6.46, "highest_plasma_frequency_eV": 7.06, "resistivity_times_mean_free_path_along_best_axis_1e-16_ohm_m2": 8.82, "resistivity_times_mean_free_path_along_worst_axis_1e-16_ohm_m2": 10.6}, "ground_state": {"method": "r²SCAN", "program": "dft", "energy_above_hull_meV_per_atom": 11, "magnetic_order": "none"}, "notes_on_the_results": {"notes": ["The plasma frequency is 7.06 eV along b, 6.89 along a and 6.46 along c, with a root mean square of 6.81.", "The resistivity times λ is 8.82 × 10⁻¹⁶ Ω m² along b, 9.26 along a and 10.6 along c, with a harmonic mean of 9.50."]}, "run_times": {"this_property": ["r²SCAN single point with band energies, 3 runs (6 atoms, 576 k-points): from 6 s (bands at 320 k-points) to 12 s (bands at 454 k-points) on 4 vCPUs, summing to 27 s.", "BoltzTraP2, band interpolation and Boltzmann transport, 2 runs (6 atoms, 4 bands): 10 s (188 irreducible k-points) and 10 s (454 irreducible k-points) on 4 vCPUs (Intel Xeon).", "Together these used 3.1 vCPU-minutes."]}}